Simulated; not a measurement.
{"formula": "MoO2Cl2·H2O", "space_group": "Pmn2_1", "property": "Seebeck coefficient against doping and temperature", "of": {"carriers": "holes"}, "method": {"name": "Boltzmann equation at a constant relaxation time, on r²SCAN's bands with spin–orbit coupling and without rVV10", "program": "The DFT code and BoltzTraP2 26.3.1", "known_error": "In our only tests with gaps over 1 eV in r²SCAN, on three oxides and TiCoSb, whose gaps reach 2.2 eV, it fell short of all 14 measured coefficients, typically by a third. Our checks add no k-points between the lines that a note describes, so a value can occasionally be off by several times what they show, above all where many bands cross near an edge, as in a supercell."}, "notes": ["Each mass is that of one parabolic band with as many holes and the same conductivity or Seebeck coefficient.", "The values without an axis are for grains of all orientations side by side.", "While one sign of carrier conducts, the coefficient depends on how the relaxation time changes with energy, and not on its length. The second set of values has scattering in proportion to the density of states, which in doped crystals missed measurements by more, nearly always falling short, and sometimes had the wrong sign.", "Doping only moves the Fermi level in the static crystal's bands, which is crude at 10²¹ per cm³. Phonon drag and polarons are left out, and whether the crystal can be so doped or so heated isn't calculated.", "The remaining notes are on the crystal's structure and ground state.", "The gap in r²SCAN+rVV10 is typically 20 to 30% too narrow, by our tests."], "caution": "Some of these results are doubtful; see the notes after them.", "values": {"net_doping_per_cm3": [1e+18, 1e+19, 1e+20, 1e+21], "seebeck_coefficient_microvolt_per_K": {"300 K": [766, 568, 371, 188], "600 K": [847, 648, 450, 254], "900 K": [882, 684, 486, 288]}, "seebeck_coefficient_with_scattering_by_density_of_states_microvolt_per_K": {"300 K": [683, 485, 290, 116], "600 K": [794, 595, 398, 207], "900 K": [850, 651, 453, 258]}, "seebeck_coefficient_by_axis_microvolt_per_K": {"a": {"300 K": [768, 569, 372, 187], "600 K": [835, 637, 439, 241], "900 K": [866, 667, 469, 270]}, "b": {"300 K": [816, 617, 421, 239], "600 K": [884, 686, 487, 289], "900 K": [906, 708, 510, 310]}, "c": {"300 K": [737, 539, 342, 155], "600 K": [822, 624, 426, 231], "900 K": [871, 673, 475, 279]}}, "conductivity_over_relaxation_time_1e18_per_ohm_m_s": {"300 K": [0.0067, 0.067, 0.66, 6.0], "600 K": [0.0045, 0.045, 0.45, 4.3], "900 K": [0.0035, 0.035, 0.34, 3.3]}, "conductivity_over_relaxation_time_by_axis_1e18_per_ohm_m_s": {"a": {"300 K": [0.0074, 0.074, 0.74, 6.8], "600 K": [0.0049, 0.049, 0.48, 4.6], "900 K": [0.0035, 0.035, 0.35, 3.3]}, "b": {"300 K": [0.0044, 0.044, 0.44, 4.5], "600 K": [0.0044, 0.044, 0.44, 4.4], "900 K": [0.0038, 0.038, 0.38, 3.8]}, "c": {"300 K": [0.0082, 0.081, 0.8, 6.7], "600 K": [0.0044, 0.044, 0.43, 3.9], "900 K": [0.0031, 0.031, 0.3, 2.9]}}, "fermi_level_below_the_valence_band_top_eV": {"300 K": [-0.16, -0.1, -0.04, 0.03], "600 K": [-0.39, -0.27, -0.15, -0.03], "900 K": [-0.65, -0.47, -0.29, -0.1]}, "conductivity_mass_in_electron_masses": {"300 K": [4.2, 4.2, 4.3, 4.7], "600 K": [6.2, 6.2, 6.2, 6.6], "900 K": [8.1, 8.1, 8.2, 8.5]}, "seebeck_mass_in_electron_masses": {"300 K": [8.2, 8.2, 8.3, 8.6], "600 K": [7.7, 7.7, 7.7, 7.6], "900 K": [6.8, 6.8, 6.8, 6.6]}, "highest_power_factor_over_relaxation_time_1e10_W_per_m_K2_s": {"300 K": 21, "600 K": 28, "900 K": 28}, "doping_at_that_power_factor_per_cm3": {"300 K": 1e+21, "600 K": 1e+21, "900 K": 1e+21}, "seebeck_coefficient_at_that_power_factor_microvolt_per_K": {"300 K": 188, "600 K": 254, "900 K": 288}, "gap_of_these_bands_eV": 2.63}, "structure": {"cell": {"a": 9.088, "b": 3.864, "c": 6.831}, "sites": [["Mo", "2a", 0, 0.1929, 0], ["O", "2a", 0, 0.2403, 0.2435], ["O", "2a", 0, 0.2476, 0.6676], ["O", "2a", 0, 0.7458, 0.9695], ["H", "4b", 0.0858, 0.3271, 0.5963], ["Cl", "4b", 0.2504, 0.2696, 0.9376]], "relaxed_in": "r²SCAN+rVV10", "starting_structure": "a calculated one from the Materials Project"}, "ground_state": {"method": "r²SCAN+rVV10", "program": "dft", "energy_above_hull_meV_per_atom": 0, "magnetic_order": "none"}, "notes_on_the_results": {"notes": ["The bands have a gap of 2.63 eV, against a gap of 2.64 eV without spin–orbit coupling.", "Within 0.3 eV of their top, the valence bands have maxima at the zone-boundary point k = (0.5, 0.5, 0.5) (one valley, shared by 2 bands), at Γ (one valley, 0.01 eV lower), at Γ (one valley, 0.07 eV lower), at the zone-boundary point k = (0.5, 0, 0) (one valley, in one spin–orbit branch, 0.08 eV lower) and further off at other points. Here k is in the reciprocal axes of the conventional cell. Valleys with a barrier of under 15 meV between them count as one. Where the coupling parts the spins, a valley that is named for a point may lie beside it. Where two bands cross, the interpolation can make the crossing look like a valley.", "The sums count the calculated bands' states within 1.2 eV of the band edges, with BoltzTraP2's limit on the Fermi function's argument (fd._FD_XMAX) set to 60. For the second set, our script finds the mean squared velocity at each energy in bins of 0.005 meV, on up to eight randomly shifted k-meshes.", "BoltzTraP2 interpolated the bands from 399 k-points that symmetry leaves distinct, and misses further points near the edges by about 1 meV. The crystal's lattice planes lie up to 9.1 Å apart, so each k-point near a band edge was put on a line of 12 across the zone, at right angles to those planes. As a check, the sums were repeated with lines of half as many, and with a Fourier series that is smoother from one line to the next, each time with other random shifts. That changes the given tables of Seebeck coefficients and conductivities by 2% or less, with a coefficient's size taken as at least 86 μV/K and at most 500.", "The highest power factor is sought among the dopings of 10¹⁷ to 10²¹ per cm³ that give the coefficient the carriers' own sign, and leave the Fermi level within 0.5 eV of the gap. At 300, 600 and 900 K it is still rising at one of those limits."]}, "run_times": {"this_property": ["r²SCAN single point, 2 runs (16 atoms): 9 s (40 k-points) and 20 s (168 k-points) on 4 vCPUs (AMD EPYC).", "r²SCAN single point with band energies (16 atoms, 40 k-points, bands at 74 k-points): 10 s on 16 vCPUs (AMD EPYC).", "r²SCAN single point with band energies (16 atoms, 40 k-points, bands at 38 k-points): 20 s on 4 vCPUs (AMD EPYC).", "r²SCAN+SOC single point with band energies, 2 runs (16 atoms, 40 k-points): 21 s (bands at 40 k-points) and 34 s (bands at 150 k-points) on 16 vCPUs (AMD EPYC).", "r²SCAN+SOC single point with band energies (16 atoms, 40 k-points, bands at 247 k-points): 2.1 min on 16 vCPUs (Intel Xeon).", "BoltzTraP2, band interpolation and Boltzmann transport, 3 runs (16 atoms, 30 bands): from 17 s (399 irreducible k-points) to 22 s (208 irreducible k-points) on 4 vCPUs (AMD EPYC), summing to 58 s.", "BoltzTraP2, band interpolation and search for valleys (16 atoms, 30 bands, 158 irreducible k-points): 3 s on 4 vCPUs (AMD EPYC).", "Together these used 58 vCPU-minutes."]}}